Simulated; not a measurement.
{"formula": "PrZr3F15", "space_group": "R3m", "property": "lattice thermal conductivity", "of": {"temperature_K": 600}, "method": {"name": "the phonons' Boltzmann equation with three-phonon, four-phonon and isotope scattering, and wave-like tunnelling between branches, on forces from r²SCAN", "program": "Our DFT code, phono3py 4.13 and FourPhonon 1.3, with our own scripts for the force constants", "known_error": "In our tests near 300 K, some in PBEsol, crystals that were too anharmonic for this method or had imaginary modes came out at 0.3 to 4 times the measured value."}, "notes": ["An element's sites are numbered in the order in which the structure lists them.", "Wavevectors q are in the reciprocal axes of the conventional cell. After ≡ comes the shortest equivalent one.", "Our tests of these vibrations against measurement had no crystal with a partly filled 4f shell in the core.", "The remaining notes are on the crystal's structure and ground state.", "Pr is calculated as trivalent, with its 4f electrons held in the core, so their moment and levels are left out. Its PAW file is pslibrary's, regenerated with an added f projector that was set by agreement with VASP.", "Pr's filled 4f level can really lie above the anions' bands, and narrow the gap greatly.", "The gap in r²SCAN is usually too narrow, unless a real 4f level lies inside it."], "caution": "Some of these results are doubtful; see the notes after them.", "values": {"conductivity_W_per_m_K": null}, "structure": {"cell": {"a": 12.355, "c": 6.183}, "sites": [["Pr", "3a", 0, 0, 0.0016], ["Zr", "9b", 0.1439, 0.8561, 0.496], ["F", "9b", 0.0741, 0.9259, 0.2868], ["F", "9b", 0.0794, 0.9206, 0.7359], ["F", "9b", 0.2197, 0.7803, 0.6797], ["F", "18c", 0.0803, 0.3748, 0.2725]], "relaxed_in": "r²SCAN", "starting_structure": "a measured one from the Crystallography Open Database"}, "ground_state": {"method": "r²SCAN", "program": "our DFT code", "energy_above_hull_meV_per_atom": 16, "magnetic_order_without_4f_moments": "none"}, "notes_on_the_results": {"notes": ["The conductivity isn't settled, since at 600 K the calculated widths of its phonons are on average 62.2% of their frequencies, counting none as over 100%, and we trust this perturbation theory only up to 8%. Without four-phonon scattering, whose calculated rates are unsure once they are so high, the mean width would be 33.7%. The fitted force constants give no imaginary phonon.", "The solution itself came to 0.76 W/(m K), as a mean over directions. That and the figures below may be far off, and count as no values. In our tests, crystals that were too anharmonic mostly came out at 0.4 to 0.9 times their measured conductivities, but CuI at 4 times. The force constants were fitted to the forces in 74 randomly displaced supercells, with Born charges found by perturbation theory in our DFT code with r²SCAN.", "By direction, the solution came to 0.76 W/(m K) in the plane of a and b, and 0.77 along c.", "The heat capacity is 2.76 MJ/(m³ K). In displacements as large as classical thermal motion's, the cubic forces are 25% of the harmonic ones. The strongest bonds set that figure, which says little of a loosely held atom. Over all the modes, most of which carry little heat, the phonons' widths are on average 62.2% of their frequencies, and would be 33.7% without four-phonon scattering. Four-phonon collisions make 41% of the scattering of those that carry the heat.", "Half of the heat is carried by phonons below 158 cm⁻¹, and nine tenths below 430, in a spectrum that reaches 679 and whose widest gap runs from 459 to 495. Half is carried by free paths of over 0.07 nm, in modes that hold 9.3% of the heat capacity. Half is carried by phonons that are faster than 1.3 km/s, and half by those that live longer than 0.06 ps. These medians follow whichever modes still carry the heat, so more scattering can raise them.", "By frequency, in steps of 100 cm⁻¹ from zero, the shares of the heat are 39, 19, 19, 10, 5 and 6%, with 3% above 600. By branch, counted from the lowest at each wavevector, the first 6 carry 1, 1, 9, 9, 14 and 2%, and the other 51 together 64%.", "These are the 8 modes with the largest shares of the heat on this mesh of 675 wavevectors, each with its number of equivalent wavevectors, its frequency, speed and lifetime, and their joint share: branch 5 at q = (1/5, 1/5, 1/9), ×12, 72 cm⁻¹, 4.3 km/s, 0.12 ps, 2.0%; branch 5 at q = (0, 1/5, 1/9), ×6, 57 cm⁻¹, 5.7 km/s, 0.09 ps, 1.6%; branch 5 at q = (2/5, 0, 0), ×6, 71 cm⁻¹, 5.1 km/s, 0.14 ps, 1.6%; branch 5 at q = (1/5, 1/5, 0), ×6, 61 cm⁻¹, 5.0 km/s, 0.11 ps, 1.3%; branch 5 at q = (1/5, 0, 0), ×6, 38 cm⁻¹, 6.0 km/s, 0.04 ps, 1.0%; branch 5 at q = (1/5, 0, 1/9), ×6, 48 cm⁻¹, 4.6 km/s, 0.07 ps, 0.9%; branch 4 at q = (1/5, 1/5, 1/9), ×12, 43 cm⁻¹, 3.7 km/s, 0.07 ps, 0.8%; branch 5 at q = (2/5, 0, 1/9), ×6, 69 cm⁻¹, 3.7 km/s, 0.14 ps, 0.8%. The modes nearest Γ also stand for the longer waves that the mesh misses, so their shares, and those of the lowest frequencies, depend on the mesh. The four-phonon rates are sampled at random, so the lifetime and share of a mode that is scattered mostly that way can be far off.", "It would be 6% higher without four-phonon scattering, the same with one isotope of each element, and the same by relaxation times. Tunnelling between modes gives 95% of it, or 0.73 W/(m K), which is left out of the shares of the heat above. In grains of 100 nm, whose walls scatter every phonon, it is 0.76 W/(m K), or 100% as much. That includes 0.73 W/(m K) of tunnelling, which was calculated again with the walls' scattering added to the modes' widths. Of the heat in those grains, tunnelling aside, half is carried below 159 cm⁻¹ and nine tenths below 430, and the lowest three branches carry 10%. Tunnelling isn't calculated again for the mean values without four-phonon scattering and with one isotope of each element, but is held at 0.73 W/(m K).", "By the fitted force constants, the lowest optical mode at Γ is 20 cm⁻¹, with 93% of its kinetic energy on F (63% on F2 and 13% on F1); and the lowest mode of the waves that double the cell, at q = (0, 1/2, 1) ≡ (1/2, 1/2, 0), is 16 cm⁻¹, with 96% of its kinetic energy on F (55% on F2 and 27% on F1). Under 40 cm⁻¹ the fit can be off by tens of cm⁻¹, and can hide a weak instability. A mode can be low because its atoms are heavy, so these shares needn't show which atom is held most loosely.", "At 600 K its phonons are strongly damped. Heat then also shifts their frequencies, which is left out, and can change the value by a third or more. The 4f levels of Pr, which scatter phonons and hold heat in a real crystal, are left out.", "In its harmonic spectrum, by frozen waves, a mode at Γ or on the zone's boundary is too soft, beside the calculation's noise, to be sure of its frequency or that it's real."]}, "run_times": {"this_property": ["Drawing of randomly displaced supercells: 2 s on 4 vCPUs (AMD EPYC).", "Our DFT code, r²SCAN single point, 56 runs: from 7 s (76 atoms, 4 k-points) to 31 s (95 atoms, 9 k-points) on 16 vCPUs, summing to 12 min.", "Our DFT code, r²SCAN single point, 22 runs: from 16 s (57 atoms, 2 k-points) to 24 s (76 atoms, 2 k-points) on 4 vCPUs (AMD EPYC), summing to 7.3 min.", "Our DFT code, r²SCAN DFPT permittivity and Born charges with their ground state (19 atoms, 54 k-points): 89 s on 16 vCPUs (AMD EPYC).", "phono3py and FourPhonon, phonon Boltzmann transport with three-phonon scattering and randomly sampled four-phonon processes, after a fit of force constants to given forces (19 atoms, 675 three-phonon q-points): 9.2 min on 16 vCPUs (AMD EPYC).", "Together these used 6.6 vCPU-hours."]}}